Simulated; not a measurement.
{"film": "amorphous InGaZnO₄ of low density (5.24 g/cm³)", "defect": "one added H", "method": "Plane-wave PAW DFT in VASP 6.6.1, with the potentials In_d, Ga_d_GW, Zn, O and H, at 450 eV, in a periodic amorphous cell of about 72 metal atoms, made self-consistent at the one k-point (¼, ¼, ¼). Each run begins with a rough one in PBEsol, which in a charged cell gives a BRMIX warning, as it starts from neutral atoms. Every run is a single point at a structure that r²SCAN relaxed in our DFT code, in a cell that a learned potential had quenched. A defect's structure is a minimum from a search about one site. It needn't be the lowest there, nor its charge the stable one. The cell has one defect for about 100 O, and a uniform background cancels any charge. Its O are matched to the perfect film's by the least movement, which also names any vacant site, and a distance from the defect is from the nearest of that site and its H. r²SCAN and LAK are meta-GGAs, and HSE06 is a screened hybrid. A shift is a core electron's binding energy, as XPS sees it, less its element's mean in the perfect cell. An initial-state shift has no hole, and is that of the depth of r²SCAN's 1s level, for the metals too. A shift with the hole comes from the cost in total energy of taking an electron from one atom's O 1s, In 3d, Ga 2p or Zn 2p shell and out of the cell, while the valence electrons relax, without spin, and the atoms and the other core electrons are held. That cost less the 1s level's depth is set against its mean over eight O, or two atoms of that metal, drawn at random from the perfect cell, and the difference is added to the initial-state shift. A defect's cell is aligned with the perfect one on the levels of the half of the atoms that lie furthest from the defect. The atoms described are any hydroxyl's O, the nearest metal to any H on metal and, where electrons are trapped, the nearby metal or pair of metals whose spheres gain most s electrons in r²SCAN. Beside an H, those must also match the metals that hold the electrons in our DFT code. If that leaves no O or no metal, the most changed one is added, which is that within 4 Å whose 1s level the defect moves most, up or down. In, Ga and Zn count as bonded to O within 2.65, 2.35 and 2.5 Å, and to H within 2.45, 2.2 and 2.25, and H to O within 1.3.", "film's_making": "The film is modelled by 8 cubic, periodic and stoichiometric cells of 168 atoms, with no surface and no hydrogen of their own. A learned potential cooled each from a melt, at 10 K/ps from 1,900 to 700 K, in a swollen box that it then released, which left it less dense, with wider voids. r²SCAN relaxed the cells to zero pressure, though a cube keeps a shear stress of about 1 GPa, and aged them: it put a vacancy (neutral, and +2) or a proton at each O, or a hydride beside each metal atom, relaxed, undid that and relaxed again, and kept any form that was over 0.04 eV lower with no O–O or metal–metal bond. A wider search can still find lower ones. A sputtered or ALD film isn't made so, and its structure may differ.", "known_errors": "An initial-state shift can have the wrong sign beside a defect: in our first 450 or so defects, r²SCAN's hole added 0.4 to 1.0 eV at a hydroxyl, and took 0.3 to 1.0 eV from a metal with trapped electrons, 0.2 ± 0.1 from a hydride's metal and 0.1 ± 0.2 from an O beside a vacancy. Beside a charged defect that was alone, with no free carriers, the shifts would be roughly 0.2 eV higher for each positive charge and lower for each negative one, which can be 100% of them, and that isn't added. The few drawn atoms leave the zero of the shifts with a hole unsure by about 0.04 eV, or 8% of a shift of 0.5 eV. In five defects' cells, a cutoff of 600 eV or four k-points moved r²SCAN's shifts by at most 0.01 eV, or 2% of their mean size. Between gases, such shifts were within about 5% of those of PySCF with all electrons, though each metal had only two or three gases. No larger cell was tried, and no second code has repeated a film.", "lab_check": "Against hydroxyls' measured O 1s shifts in eight crystalline hydroxides and oxyhydroxides, r²SCAN's were 14% (0.16 eV) off on average, mostly too small, which passes our bar of 25%. LAK's and HSE06's were 12% off. In amorphous InGaZnO₄, ZnGa₂O₄ and ZnAl₂O₄, seven separations of O 1s from a metal's line, less the same in that metal's own oxide, were 92% (0.23 eV) off in r²SCAN, which misses that bar, though the sources themselves scatter by 0.1 to 0.3 eV. The shifts of metal–metal bonds in GaSe and InSe had the right sign and were 33% too small, but are too few for a test. No shift at a vacancy or a hydride was checked.", "series": "XPS shifts: added H atoms in amorphous InGaZnO₄ of low density (5.24 g/cm³)", "cell": {"name": "cell 6, site 94", "atoms_with_no_defect": "In24 Ga24 Zn24 O96", "side_Å": 13.49, "film's_density_g/cm³": 5.24}, "charge": "+1", "hydrogen_is": "a hydroxyl", "atoms_within_4_Å_of_the_defect_or_described_below,_by_their_numbers_in_this_cell,_xyz_in_Å": "H 168: 0.00 0.00 0.00; O 138: 0.79 0.02 -0.59; O 148: -1.47 0.38 0.93; In 14: 2.12 1.48 0.21; In 22: 0.04 -0.53 -2.57; O 95: -1.86 -1.21 -1.81; In 6: -1.38 2.45 0.66; Ga 34: -1.01 0.18 2.88; O 94: 0.60 3.00 0.12; In 4: -3.05 -0.71 0.10; O 108: -0.43 -1.61 2.66; O 146: -0.25 1.49 -3.00; O 75: 0.77 -2.54 -2.14; In 20: -1.01 -3.14 -1.08; O 85: -2.37 -2.65 0.40; O 122: 3.60 0.06 0.72; O 132: -1.14 2.20 2.76; Ga 47: -1.26 -3.01 1.83; O 164: 2.42 1.99 2.21", "atoms": [{"line": "O 1s of atom 138", "is": "a hydroxyl's O", "neighbours_(and_how_many_O_each_metal_has)": "In at 2.13 Å (5 O), In at 2.19 Å (6 O); H at 0.987 Å", "from_the_defect_Å": 0.99, "in_the_perfect_film": "In at 2.07 Å (5 O), In at 2.13 Å (6 O), In at 2.15 Å (5 O)", "moved_from_there_Å": 0.69, "initial-state_shift_in_r²SCAN_eV": 0.38, "of_which_the_change_from_the_perfect_film_eV": 0.87, "shift_with_the_hole_eV": {"r²SCAN": 0.94, "LAK": 1.11, "HSE06": 0.96}}, {"line": "In 3d of atom 6", "is": "the most changed metal within 4 Å", "neighbours": "O at 2.10, 2.12, 2.13, 2.13 and 2.20 Å; nearest metal Ga at 2.91 Å", "from_the_defect_Å": 2.89, "in_the_perfect_film": "O at 2.08, 2.11, 2.14, 2.15 and 2.19 Å; nearest metal Ga at 2.97 Å", "moved_from_there_Å": 0.05, "initial-state_shift_in_r²SCAN_eV": 0.34, "of_which_the_change_from_the_perfect_film_eV": 0.2, "shift_with_the_hole_eV": {"r²SCAN": 0.32, "LAK": 0.31, "HSE06": 0.35}}], "other_atoms_within_4_Å": {"columns": "the atom (and its neighbours), its distance from the defect in Å, its initial-state shift in r²SCAN, and the change in that from the perfect film, in eV", "rows": ["O 148 (In2Ga) 1.78 0.17 0.30", "In 14 (5 O) 2.59 0.07 0.14", "In 22 (6 O) 2.62 0.14 0.14", "O 95 (In3Ga) 2.87 0.43 0.02", "Ga 34 (5 O) 3.06 -0.30 0.07", "O 94 (In2Ga) 3.06 0.23 0.16", "In 4 (5 O) 3.14 -0.12 0.13", "O 108 (Ga2Zn) 3.14 -0.40 0.03", "O 146 (In3) 3.35 0.22 0.09", "O 75 (In4) 3.41 0.58 0.25", "In 20 (5 O) 3.47 0.60 0.10", "O 85 (In2Ga) 3.58 0.04 0.04", "O 122 (InGaZn) 3.67 0.00 0.12", "O 132 (In2GaZn) 3.71 -0.18 0.08", "Ga 47 (4 O) 3.74 0.03 0.02", "O 164 (In2Zn2) 3.84 -0.25 -0.01"]}, "initial-state_shifts_in_r²SCAN_of_the_cell's_95_O_other_than_a_hydroxyl's": {"mean_change_from_the_perfect_film_of_the_10_within_4_Å_eV": 0.11, "greatest_eV": {"here": 1.05, "at_the_same_sites_in_the_perfect_film": 1.04}, "number_over_+0.8_eV": {"here": 4, "at_the_same_sites_in_the_perfect_film": 4}}, "rough_addition_to_the_shifts_beside_the_defect_if_it_were_alone,_with_no_background_or_free_carriers,_as_a_point_charge_in_the_film's_calculated_static_permittivity_eV": 0.25, "mean_seconds_for_one_hole_on_16_vCPUs,_with_the_last_two_starting_from_r²SCAN's_orbitals": {"the start in PBEsol": 250, "r²SCAN": 431, "LAK": 466, "HSE06": 2352}, "run_times": ["r²SCAN ground state, with core levels and field gradients, in VASP, 2 runs (168 to 169 atoms): 800 to 827 s each on 16 vCPUs (AMD EPYC, Intel Xeon).", "single points with a core hole in r²SCAN, then LAK, then HSE06, in VASP, 2 runs (169 atoms): 3,420 to 3,584 s each on 16 vCPUs (AMD EPYC, Intel Xeon).", "LAK ground state, with core levels and field gradients, in VASP (169 atoms): 1,093 s on 16 vCPUs (AMD EPYC).", "HSE06 ground state, with core levels and field gradients, in VASP (169 atoms): 3,215 s on 16 vCPUs (AMD EPYC)."]}